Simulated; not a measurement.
{"material": "amorphous SiO₂/largely crystalline HfO₂ with an oxide layer of 50% Ba and 50% Th", "family": "dipole layers between amorphous silica and largely crystalline hafnia", "design": {"dopant": "Ba", "codopant": "Th", "share": 50}, "added_cations_1e14_per_cm2": {"Ba": 3.63, "Th": 3.63}, "method": "Learned potentials made this structure. NEP89 quenched the two films, and PET-MAD relaxed them, and then, with every mass set to 25 u, melted the middle of the stack at 5000 K, held it at 3200 K for 4.5 ps, cooled it to 1400 K in 9 ps and then to 100 K, and relaxed it. r²SCAN at 500 eV (PAW, Γ point, dipole correction) then relaxed it for up to 12 steps, towards 0.12 eV/Å. Atoms tagged 0 stayed where the potentials put them, and those tagged 2 moved as one body. The undoped stacks' and crystalline oxides' values were calculated beforehand in the DFT code, with the same PAW files. A threshold shift is the vacuum step of a blank, which is the same stack with a layer of HfO₂, less this stack's.", "check_against_measurements": "This method missed its check: for six elements, differences between mean shifts were 0.32 V off, where 0.25 was allowed and predicting no change gives 0.44. That supports a large change's direction, and not its size. The other quantities are unchecked. No measured shift was compared for Ba. No measured shift was compared for Th.", "limits": "There is no silicon channel, gate metal or fixed charge, and the layer was put at the interface by hand. The potentials have no explicit long-range electrostatics. PET-MAD's energies favour large dipoles more than r²SCAN's do, so it probably exaggerates differences between layers. The slab's free faces can set its gap. The melt's height is fixed by an assumed volume for each oxide, which the added thickness mostly repeats.", "note": "This is one small glass. Its step scatters from glass to glass by 0.6 to 1.2 V, depending on the layer, so only the mean of many is a prediction. A state's shares are as the DFT code divides it among the atoms, and another division would give other shares.", "zero_of_the_shifts": "The blank only adds HfO₂ to HfO₂, which should shift nothing, yet its vacuum step lies 0.26 ± 0.05 V from that of the stack with no layer, for an unknown cause. So the zero of these shifts is unsure by about that much, and those from the blank were mostly more negative than the measured ones.", "threshold_shift_of_all_cells_V": {"mean": -1.018, "standard_error": 0.074, "cells": 128, "mean_from_the_stack_with_no_layer": -0.753}, "r2SCAN": {"vacuum_step_hafnia_less_silica_eV": 0.067, "slab_gap_eV": 3.554, "highest_filled_state_shares": {"O": 0.95, "Si": 0.0, "Hf": 0.04, "Ba": 0.0, "Th": 0.0}, "lowest_empty_state_shares": {"O": 0.57, "Si": 0.05, "Hf": 0.16, "Ba": 0.05, "Th": 0.17}, "threshold_shift_V": -1.991, "largest_force_left_eV_per_angstrom": 0.095, "dopants": {"Ba": {"effective_coordination_number": 5.58, "oxygen_bond_angstrom": 2.688, "share_of_its_oxygens_on_Si": 0.54, "share_of_its_oxygens_on_Hf": 0.54}, "Th": {"effective_coordination_number": 6.24, "oxygen_bond_angstrom": 2.368, "share_of_its_oxygens_on_Si": 0.36, "share_of_its_oxygens_on_Hf": 0.68}}, "Si_O_Si_bridges": 41, "oxygens_on_one_Si": 14, "O_O_bonds": 0}, "structure_from_the_learned_potentials": {"cell_angstrom": [10.5, 10.5, 30.0], "elements": "O O O O O Si O Si O O O O Si O Si O Si O Si O O O O Si O Si Si Si O Si O O O Si O Si Si O Si Si O O Si O O Si O Si O O O O O O O Si Si O O O O Si O O O O O O Si O O Si O O O O Hf O Hf Hf Hf Hf O O O O O O O Hf O O O O O O Hf O Hf Hf O O O O O O Hf O O O O Hf O Hf O O O Hf O Hf O O O O Hf O O O O O Hf Hf Hf O O Hf Hf O O Hf O Hf Hf Hf Ba O Th O O Ba O O O O O Ba O O Th Th O Ba O Th", "tags": "11101000101010011001111111101001000111111101001000110011101000000100001011211122222121222121112122121111212211212121222222112212221211111211211211111111111111111111", "positions_angstrom": [[5.292, 0.957, 10.836], [2.217, 7.777, 10.186], [7.521, 6.906, 9.733], [7.817, 4.798, 8.244], [7.536, 4.74, 13.171], [1.522, 1.25, 6.493], [5.402, 3.393, 7.987], [4.64, 0.647, 6.625], [6.788, 2.062, 12.867], [2.52, 8.545, 5.673], [4.093, 4.587, 10.028], [1.077, 5.396, 6.974], [4.952, 10.403, 9.647], [9.558, 6.74, 8.205], [8.636, 4.002, 7.088], [0.468, 2.932, 10.128], [1.244, 8.423, 11.392], [3.071, 0.876, 6.379], [10.462, 2.067, 8.847], [7.051, 7.575, 12.142], [3.61, 5.453, 15.094], [8.243, 9.378, 10.698], [3.705, 3.033, 16.146], [10.021, 3.889, 11.101], [9.727, 0.567, 12.091], [3.977, 4.693, 16.42], [7.137, 8.206, 10.601], [1.106, 8.886, 6.391], [2.207, 9.202, 12.396], [4.436, 5.568, 5.992], [0.708, 10.421, 5.931], [0.324, 4.174, 12.419], [4.964, 9.688, 5.991], [10.241, 6.297, 6.786], [1.336, 2.779, 5.888], [0.027, 7.452, 13.967], [4.219, 4.649, 11.636], [0.387, 9.471, 10.452], [5.307, 1.708, 12.293], [9.54, 10.364, 10.683], [2.938, 5.221, 12.354], [9.564, 5.209, 10.298], [2.011, 4.146, 6.52], [9.467, 0.911, 9.422], [1.316, 8.785, 8.017], [4.153, 4.334, 8.472], [4.593, 0.741, 13.37], [5.995, 3.208, 6.463], [0.04, 7.7, 6.008], [4.352, 5.691, 7.613], [0.176, 7.538, 12.288], [9.076, 0.4, 16.22], [7.597, 3.036, 6.357], [9.241, 5.176, 6.119], [3.331, 10.068, 9.708], [8.021, 3.165, 12.97], [6.682, 6.135, 12.941], [9.753, 3.099, 7.829], [10.483, 8.955, 14.612], [5.626, 4.54, 5.598], [3.855, 8.33, 7.912], [4.02, 8.399, 6.282], [4.667, 7.1, 5.546], [5.421, 1.825, 5.859], [1.115, 1.322, 8.038], [5.82, 9.03, 10.004], [2.792, 3.655, 7.873], [5.012, 0.698, 8.209], [2.661, 8.774, 8.935], [3.067, 4.83, 5.478], [4.543, 3.112, 12.071], [8.626, 5.834, 9.174], [9.01, 3.484, 20.447], [6.621, 3.415, 19.486], [2.253, 2.212, 24.52], [4.019, 2.523, 18.692], [3.478, 1.135, 15.108], [5.966, 6.031, 20.852], [7.503, 8.61, 24.093], [2.251, 6.024, 22.998], [0.502, 8.611, 24.096], [0.503, 3.36, 24.096], [7.503, 7.137, 22.706], [9.315, 6.097, 20.779], [0.502, 9.862, 22.511], [0.703, 3.619, 16.111], [0.503, 1.889, 22.706], [5.753, 7.465, 24.52], [0.503, 4.612, 22.513], [9.638, 7.265, 18.932], [9.25, 9.904, 24.467], [3.225, 9.552, 15.706], [0.374, 5.519, 18.691], [4.63, 10.073, 18.958], [9.251, 2.212, 24.519], [9.179, 7.933, 17.035], [4.003, 8.61, 24.097], [7.501, 1.887, 22.705], [4.634, 9.239, 17.198], [5.752, 6.024, 22.998], [5.528, 4.837, 16.852], [8.166, 8.582, 19.43], [8.038, 5.955, 18.438], [9.268, 0.838, 20.829], [2.252, 7.463, 24.522], [8.65, 3.117, 11.477], [5.751, 0.774, 22.995], [9.252, 7.463, 24.521], [5.765, 1.041, 20.868], [2.861, 4.822, 17.628], [4.0, 4.61, 22.514], [0.351, 4.493, 20.423], [7.502, 9.861, 22.51], [1.938, 2.668, 17.646], [4.0, 9.86, 22.512], [2.055, 5.867, 20.678], [2.25, 9.905, 24.47], [2.251, 0.775, 22.996], [0.502, 7.138, 22.707], [9.252, 0.775, 22.994], [5.752, 2.214, 24.52], [5.751, 4.656, 24.472], [10.144, 10.022, 18.547], [1.634, 1.172, 16.03], [7.502, 3.359, 24.096], [4.002, 1.888, 22.707], [1.422, 2.966, 19.709], [4.002, 7.136, 22.709], [7.5, 4.611, 22.513], [2.249, 4.655, 24.473], [7.53, 5.07, 20.241], [9.252, 6.024, 22.997], [7.609, 1.867, 20.399], [2.477, 2.33, 13.817], [10.416, 2.089, 18.009], [9.544, 2.464, 16.19], [3.837, 1.056, 19.967], [9.252, 4.653, 24.469], [5.124, 0.763, 16.351], [8.163, 9.73, 17.797], [5.753, 9.905, 24.469], [2.337, 6.437, 18.794], [0.481, 0.972, 19.716], [4.002, 3.359, 24.097], [3.727, 7.646, 13.685], [2.135, 0.656, 20.91], [1.685, 4.409, 14.138], [8.015, 3.657, 16.586], [9.19, 6.648, 14.481], [1.936, 1.145, 11.699], [6.555, 8.74, 16.883], [7.409, 0.991, 18.554], [2.169, 0.698, 18.418], [6.325, 6.667, 14.423], [1.085, 7.922, 18.38], [8.226, 10.148, 13.846], [5.421, 5.67, 12.031], [3.852, 7.573, 18.01], [0.867, 9.619, 16.648], [5.98, 2.596, 17.452], [1.351, 6.704, 14.495], [5.912, 8.542, 20.657], [8.926, 2.612, 14.184], [7.731, 6.153, 16.173]]}, "structure_after_r2SCAN": {"cell_angstrom": [10.5, 10.5, 30.0], "elements": "O O O O O Si O Si O O O O Si O Si O Si O Si O O O O Si O Si Si Si O Si O O O Si O Si Si O Si Si O O Si O O Si O Si O O O O O O O Si Si O O O O Si O O O O O O Si O O Si O O O O Hf O Hf Hf Hf Hf O O O O O O O Hf O O O O O O Hf O Hf Hf O O O O O O Hf O O O O Hf O Hf O O O Hf O Hf O O O O Hf O O O O O Hf Hf Hf O O Hf Hf O O Hf O Hf Hf Hf Ba O Th O O Ba O O O O O Ba O O Th Th O Ba O Th", "tags": "11101000101010011001111111101001000111111101001000110011101000000100001011211122222121222121112122121111212211212121222222112212221211111211211211111111111111111111", "positions_angstrom": [[5.314, 0.981, 10.842], [2.202, 7.799, 10.186], [7.519, 6.9, 9.73], [7.817, 4.798, 8.244], [7.616, 4.855, 13.148], [1.522, 1.25, 6.493], [5.402, 3.393, 7.987], [4.64, 0.647, 6.625], [6.796, 2.177, 12.868], [2.52, 8.545, 5.673], [4.077, 4.64, 10.012], [1.077, 5.396, 6.974], [4.951, 10.422, 9.659], [9.558, 6.74, 8.205], [8.636, 4.002, 7.088], [0.48, 2.94, 10.112], [1.261, 8.515, 11.371], [3.071, 0.876, 6.379], [10.462, 2.067, 8.847], [7.069, 7.658, 12.12], [3.598, 5.7, 15.113], [8.283, 9.373, 10.586], [3.78, 3.292, 16.135], [10.06, 3.915, 11.092], [9.683, 0.598, 12.064], [4.001, 4.948, 16.432], [7.154, 8.23, 10.57], [1.106, 8.886, 6.391], [2.247, 9.29, 12.354], [4.436, 5.568, 5.992], [0.708, 10.421, 5.931], [0.404, 4.18, 12.386], [4.964, 9.688, 5.991], [10.241, 6.297, 6.786], [1.336, 2.779, 5.888], [0.031, 7.694, 13.963], [4.263, 4.732, 11.616], [0.434, 9.576, 10.423], [5.325, 1.786, 12.279], [9.541, 10.394, 10.654], [3.017, 5.36, 12.353], [9.598, 5.226, 10.278], [2.011, 4.146, 6.52], [9.438, 0.941, 9.396], [1.316, 8.785, 8.017], [4.153, 4.334, 8.472], [4.603, 0.851, 13.375], [5.995, 3.208, 6.463], [0.04, 7.7, 6.008], [4.352, 5.691, 7.613], [0.153, 7.706, 12.28], [9.132, 0.644, 16.228], [7.597, 3.036, 6.357], [9.241, 5.176, 6.119], [3.335, 10.074, 9.7], [8.043, 3.267, 12.964], [6.716, 6.221, 12.924], [9.753, 3.099, 7.829], [10.597, 9.209, 14.581], [5.626, 4.54, 5.598], [3.855, 8.33, 7.912], [4.02, 8.399, 6.282], [4.667, 7.1, 5.546], [5.421, 1.825, 5.859], [1.115, 1.322, 8.038], [5.826, 9.051, 9.994], [2.792, 3.655, 7.873], [5.012, 0.698, 8.209], [2.661, 8.774, 8.935], [3.067, 4.83, 5.478], [4.564, 3.183, 12.02], [8.626, 5.834, 9.174], [9.057, 3.838, 20.455], [6.677, 3.752, 19.48], [2.306, 2.596, 24.515], [4.065, 2.784, 18.686], [3.552, 1.368, 15.137], [6.026, 6.398, 20.84], [7.555, 8.993, 24.088], [2.304, 6.407, 22.993], [0.555, 8.994, 24.091], [0.555, 3.743, 24.09], [7.556, 7.52, 22.7], [9.37, 6.453, 20.774], [0.554, 10.245, 22.506], [0.723, 3.852, 16.073], [0.556, 2.272, 22.701], [5.806, 7.848, 24.514], [0.556, 4.995, 22.508], [9.71, 7.609, 18.947], [9.303, 10.287, 24.462], [3.279, 9.796, 15.729], [0.428, 5.85, 18.685], [4.692, 10.31, 18.933], [9.304, 2.596, 24.514], [9.252, 8.249, 17.041], [4.056, 8.993, 24.092], [7.554, 2.271, 22.7], [4.722, 9.472, 17.179], [5.804, 6.407, 22.992], [5.547, 5.131, 16.872], [8.173, 8.879, 19.42], [8.113, 6.272, 18.44], [9.32, 1.198, 20.83], [2.305, 7.847, 24.517], [8.676, 3.169, 11.476], [5.804, 1.158, 22.99], [9.305, 7.846, 24.516], [5.812, 1.37, 20.845], [2.879, 5.06, 17.633], [4.053, 4.993, 22.509], [0.388, 4.827, 20.427], [7.554, 10.244, 22.505], [1.971, 2.936, 17.651], [4.053, 10.243, 22.507], [2.111, 6.21, 20.663], [2.302, 10.288, 24.465], [2.304, 1.158, 22.991], [0.555, 7.521, 22.701], [9.305, 1.158, 22.989], [5.805, 2.597, 24.515], [5.804, 5.039, 24.467], [10.176, 10.265, 18.594], [1.714, 1.419, 16.041], [7.555, 3.743, 24.091], [4.055, 2.271, 22.702], [1.408, 3.283, 19.672], [4.054, 7.52, 22.704], [7.553, 4.994, 22.507], [2.302, 5.038, 24.468], [7.573, 5.414, 20.242], [9.305, 6.408, 22.992], [7.659, 2.211, 20.404], [2.552, 2.528, 13.818], [10.458, 2.314, 17.985], [9.568, 2.716, 16.205], [3.896, 1.312, 19.946], [9.304, 5.036, 24.464], [5.224, 1.017, 16.338], [8.21, 10.03, 17.804], [5.805, 10.289, 24.464], [2.389, 6.717, 18.775], [0.532, 1.254, 19.734], [4.055, 3.743, 24.092], [3.769, 7.848, 13.734], [2.196, 1.026, 20.915], [1.745, 4.608, 14.116], [8.042, 3.917, 16.579], [9.122, 7.019, 14.461], [1.9, 1.246, 11.805], [6.638, 8.958, 16.823], [7.473, 1.308, 18.555], [2.212, 0.972, 18.439], [6.306, 6.753, 14.388], [1.178, 8.234, 18.362], [8.258, 10.298, 13.92], [5.512, 5.704, 11.962], [3.927, 7.8, 17.926], [0.922, 9.888, 16.666], [6.034, 2.888, 17.469], [1.311, 6.867, 14.476], [5.974, 8.903, 20.715], [8.942, 2.731, 14.186], [7.726, 6.498, 16.223]]}, "run_times": ["melt and quench of 2 cells with the learned potential PET-MAD, 64 runs (164 atoms): 2,105 to 6,146 s each on 4 vCPUs (AMD EPYC, Intel Xeon).", "r²SCAN relaxation, 128 runs (164 atoms): 163 to 2,644 s each on 16 vCPUs (AMD EPYC, Intel Xeon).", "HSE06 single point, 4 runs (164 atoms): 470 to 730 s each on 16 vCPUs (AMD EPYC, Intel Xeon)."]}